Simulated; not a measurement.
{"formula": "Sr8InAl2", "space_group": "Immm", "property": "Bader charges", "method": {"name": "r²SCAN, with Bader's analysis of the density", "program": "our DFT code", "known_error": "In our tests on over 100 crystals, our DFT code's and VASP's mean charges of an element differed by 0.01 e in the median, and by about 0.3 e at most, in perchlorates, where our DFT code's match a calculation with all the electrons."}, "notes": ["Sites are numbered by element in the order of the structure's list, and are given only where an element's atoms differ by 0.05 e or more.", "A Bader charge is not an oxidation state: in a salt it's usually smaller, and in an alloy it also counts how the atoms share the space.", "Our own script averages the atoms' charges, and gives any maximum of the density on a bond between two like atoms of a non-metal or metalloid to those atoms.", "Electrons between the atoms, as in an electride, count as an atom's unless the density has a maximum there."], "caution": "The crystal's structure or ground state is in some doubt; see the notes after the results.", "structure": {"cell": {"a": 5.652, "b": 8.928, "c": 17.025}, "sites": [["Sr", "4g", 0, 0.3035, 0], ["Sr", "4i", 0, 0, 0.1496], ["Sr", "8l", 0, 0.2196, 0.3416], ["In", "2b", 0, 0.5, 0.5], ["Al", "4j", 0.5, 0, 0.3115]], "relaxed_in": "r²SCAN", "starting_structure": "a calculated one from the Alexandria database"}, "values": {"mean_charges_e": {"Sr": 1.08, "In": -2.83, "Al": -2.89}, "charges_of_unlike_sites_e": {"Sr1": 1.02, "Sr2": 1.01, "Sr3": 1.14}, "mean_basin_volumes_Å3": {"Sr": 27.1, "In": 72.9, "Al": 69.8}}, "ground_state": {"method": "r²SCAN", "program": "our DFT code", "energy_above_hull_meV_per_atom": 88, "magnetic_order": "ferromagnetic", "kind_of_order_is_decided_in_this_method": false}, "notes_on_the_results": {"notes": ["The remaining notes are on the crystal's structure and ground state.", "The magnetic order is undecided, since a rougher run with opposed spins, which are slight within the atomic spheres, ended near or below parallel spins and wasn't followed up. DFT often gives a metal weak moments that the real one lacks, so this one's may not be real."]}, "run_times": {"this_property": ["Our DFT code, r²SCAN single point with Bader charges (11 atoms, 192 k-points, spin-polarised): 60 s on 16 vCPUs (Intel Xeon)."]}}